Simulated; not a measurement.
{"formula": "Al2BiSb", "space_group": "I-42d", "property": "effective masses", "method": {"name": "r²SCAN+rVV10 without spin–orbit coupling or phonons, as the bare bands' conductivity masses, averaged over each edge's carriers at 300 K", "program": "The DFT code and BoltzTraP2 26.3.1", "known_error": "Without spin–orbit coupling, masses in compounds of Tl, Pb, Bi, Po or At can be far off, and in our tests on two lead chalcogenides were about four times the measured ones or more."}, "notes": ["A carrier's mass is the harmonic mean over directions.", "The distance to the next band is the least at one k-point, among the states within 0.1 eV of the edge.", "Spin–orbit coupling on its heavy atoms can change the masses markedly.", "The remaining notes are on the crystal's structure and ground state.", "The ground state's two gaps alone don't show whether spin–orbit coupling has inverted the bands.", "Without spin–orbit coupling, the gap in r²SCAN+rVV10 of a compound of Pb, Bi or Po can be far wider than the real one, as it is in PbTe and Bi₂Te₃.", "With spin–orbit coupling a gap in r²SCAN+rVV10 is usually too narrow, unless the bands are inverted, so it needn't be nearer the real one than the gap without."], "structure": {"cell": {"a": 6.247, "c": 12.489}, "sites": [["Al", "8d", 0.2591, 0.25, 0.125], ["Bi", "4a", 0, 0, 0], ["Sb", "4b", 0, 0, 0.5]], "relaxed_in": "r²SCAN+rVV10", "starting_structure": "a calculated one from the Alexandria database"}, "values": {"electron_mass_mₑ": 0.08, "electron_masses_by_direction_mₑ": {"in the ab plane": 0.079, "along c": 0.081}, "electron_density_of_states_mass_mₑ": 0.075, "effective_density_of_conduction_states_at_300_K_per_cm3": 5.2e+17, "conduction_bottom_at": "Γ", "distance_to_the_next_conduction_band_eV": 0.12, "hole_mass_mₑ": 0.36, "hole_masses_by_direction_mₑ": {"in the ab plane": 0.36, "along c": 0.35}, "hole_density_of_states_mass_mₑ": 1.1, "effective_density_of_valence_states_at_300_K_per_cm3": 2.8e+19, "valence_top_at": "Γ", "distance_to_the_next_valence_band_eV": 0.0}, "ground_state": {"method": "r²SCAN+rVV10", "program": "dft", "energy_above_hull_meV_per_atom": 14, "magnetic_order": "none"}, "run_times": {"this_property": ["r²SCAN+rVV10 single point with band energies (8 atoms, 36 k-points, bands at 30 k-points): 8 s on 4 vCPUs (AMD EPYC).", "r²SCAN+rVV10 single point with band energies, 5 runs (8 atoms, 36 k-points): from 8 s (bands at 150 k-points) to 16 s (bands at 320 k-points) on 16 vCPUs (AMD EPYC), summing to 56 s.", "BoltzTraP2, band interpolation and Boltzmann transport (8 atoms, 5 bands, 646 irreducible k-points): 18 s on 4 vCPUs (AMD EPYC).", "Together these used 17 vCPU-minutes."]}}